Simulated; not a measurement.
{"formula": "MgHg4Te5", "space_group": "I-4m2", "property": "electronic permittivity and Born charges", "method": {"name": "HSE06 perturbation theory, with the ions held, on the structure from r²SCAN+rVV10", "program": "dft", "known_error": "In our tests of HSE06 on 19 crystals without moments, the electronic permittivity was typically 2% from the measured one, and at worst 35% too low."}, "notes": ["The structure's stability wasn't tested in HSE06.", "The remaining notes are on the crystal's structure and ground state.", "With spin–orbit coupling a gap in r²SCAN+rVV10 is usually too narrow, so it needn't be nearer the real one than the gap without."], "caution": "Some of these results are doubtful; see the notes after them.", "values": {"electronic_permittivity": null, "refractive_index": null, "principal_refractive_indices": null, "birefringence": null, "reflectance_below_the_gap": null, "electronic_polarisability_Å3_per_formula_unit": null, "electronic_permittivity_tensor": null, "born_charges_e": null}, "structure": {"cell": {"a": 4.612, "c": 32.401}, "sites": [["Mg", "2a", 0, 0, 0], ["Hg", "4e", 0, 0, 0.1996], ["Hg", "4e", 0, 0, 0.401], ["Te", "2c", 0, 0.5, 0.25], ["Te", "4f", 0, 0.5, 0.0481], ["Te", "4f", 0, 0.5, 0.6493]], "relaxed_in": "r²SCAN+rVV10", "starting_structure": "a calculated one from the Materials Project"}, "ground_state": {"method": "r²SCAN+rVV10", "program": "dft", "energy_above_hull_meV_per_atom": 7, "magnetic_order": "none"}, "notes_on_the_results": {"notes": ["The numbers that follow are only as calculated, and are too unsure to count as results. The response to a field didn't converge with the k-points of our usual mesh, and no finer one was run.", "Electronic permittivity ε∞, with the ions held: 9.64 in the plane of a and b and 8.87 along c, with a mean of 9.38. Well below the gap and above the vibrations, the mean gives a refractive index of 3.063, and the birefringence is 0.126, with the lower index for a field along c.", "Born charges in e, as means over directions: Mg +2.12 (principal values +1.76, +1.76 and +2.82), Hg1 +2.92 (principal values +2.52, +3.08 and +3.17), Hg2 +3.01, Te1 −2.86 (principal values −3.06, −3.06 and −2.46), Te2 −2.76 (principal values −3.08, −3.02 and −2.16), Te3 −2.80 (principal values −2.96, −2.95 and −2.51).", "Where the gap without exact exchange is narrow or closed, as it is here, HSE06's electronic permittivity can be far off.", "Spin–orbit coupling closes the gap in r²SCAN+rVV10, so these values, which leave it out, may be far off.", "The remaining notes are on the crystal's structure and ground state.", "In r²SCAN+rVV10, a gap as narrow as this crystal's is often half the real one, or less."]}, "run_times": {"this_property": ["HSE06 single point (10 atoms, 25 k-points): 34 s on 16 vCPUs (AMD EPYC).", "HSE06 DFPT permittivity and Born charges with their ground state (10 atoms, 25 k-points): 13 min on 32 vCPUs (AMD EPYC).", "Together these used 6.8 vCPU-hours."]}}